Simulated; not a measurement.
{"formula": "Tl2CuRhF6", "space_group": "Fm-3m", "property": "band gap", "method": {"name": "HSE06, without phonons or spin–orbit coupling, but for the values that name the coupling", "program": "dft", "known_error": "In our tests on 13 compounds of Ru, Rh or Os without moments, to which it gave under 2.3 eV, HSE06's gap was always wider than the measured one, by 0.35 eV on average."}, "notes": ["The change that spin–orbit coupling makes to the gap is from HSE06 made self-consistent with it.", "In our tests on five halides of Tl or Pb, HSE06's gap with the coupling was 0.4 to 1.0 eV narrower than the measured one."], "structure": {"cell": {"a": 8.33}, "sites": [["Tl", "8c", 0.25, 0.25, 0.25], ["Cu", "4a", 0, 0, 0], ["Rh", "4b", 0.5, 0.5, 0.5], ["F", "24e", 0.2543, 0, 0]], "relaxed_in": "r²SCAN", "starting_structure": "a calculated one from the Open Quantum Materials Database"}, "values": {"band_gap_eV": 1.45, "gap_type": "indirect", "valence_top_at": "L", "conduction_bottom_at": "X", "least_direct_gap_eV": 1.74, "least_direct_gap_at": "X", "band_gap_with_spin_orbit_eV": 1.42, "least_direct_gap_with_spin_orbit_eV": 1.7}, "ground_state": {"method": "r²SCAN", "program": "dft", "energy_above_hull_meV_per_atom": 41, "band_gap_eV": 0.57, "band_gap_with_spin_orbit_eV": 0.54, "magnetic_order": "none"}, "run_times": {"this_property": ["HSE06 single point with band energies, 2 runs (10 atoms): 10 s (3×3×3 k-mesh, bands at 2 k-points) and 19 s (5×5×5 k-mesh, bands at 5 k-points) on 16 vCPUs (Intel Xeon).", "HSE06+SOC single point with band energies (10 atoms, 3×3×3 k-mesh, bands at 2 k-points): 39 s on 16 vCPUs (Intel Xeon).", "Together these used 18 vCPU-minutes."]}}